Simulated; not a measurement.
{"formula": "Ba2Y2O5", "space_group": "P4/mmm", "property": "orbital make-up of the electronic states", "method": {"name": "r²SCAN, with Löwdin's projections of the states", "program": "our DFT code", "known_error": "In our tests on 61 crystals, our DFT code and VASP agreed within 0.05 eV on a centre and 1 point on a share nine times in ten, but another choice of orbitals often changes a share by 10 to 60% of itself, and typically moves a centre by 0.1 eV, or by 0.3 for an early metal's d and 0.7 for a metal's p."}, "notes": ["Our DFT code projects the states on free atoms' orbitals, made orthogonal by Löwdin's method, and our own script averages over energy, so counts and shares are approximate.", "A shell's centre is the mean energy of the middle 80% of its filled states, over all its element's atoms, and its marks are the means around their 10% and 90% points. Its count includes its share of the bonds, so a formally empty shell has one too.", "What a shell has below the lowest energy that is counted, as in the 2s bands of N, O and F, is left out, so its count can be short.", "Energies are from the valence-band top, and states are counted down to −12 eV, or −17 for Ba 5p. A shell may have gaps between its marks, so its centre is a mean and needn't be a level. Weight in a distant band can pull a mark far out, and the centre too.", "The shares of the highest filled and the lowest empty state are means over any states that are degenerate with them. Those within 0.3 eV can differ, since a flatter band nearby can outweigh that state.", "The rest of the states lies in shells that aren't named, such as most elements' outer s, or in no orbital, as between the atoms. Most metals' empty p shells aren't projected on, so their neighbours' counts and shares take in part of that weight.", "The empty d shell of Ba is projected on for the shares, and not for the counts.", "The d shells of Ba and Y are wide enough to take in part of the neighbours' states, so their weight in the filled states can be too high.", "These states are calculated without spin–orbit coupling, which would split Ba 5p.", "The remaining notes are on the crystal's structure and ground state.", "The gap in r²SCAN is typically 20 to 30% too narrow, by our tests."], "caution": "The crystal's structure or ground state is in some doubt; see the notes after the results.", "structure": {"cell": {"a": 4.388, "c": 8.414}, "sites": [["Ba", "1a", 0, 0, 0], ["Ba", "1b", 0, 0, 0.5], ["Y", "2h", 0.5, 0.5, 0.2504], ["O", "1c", 0.5, 0.5, 0], ["O", "4i", 0, 0.5, 0.2917]], "relaxed_in": "r²SCAN", "starting_structure": "a calculated one from the Open Quantum Materials Database"}, "values": {"filled_shells": {"Ba 5p": {"electrons_per_atom": 5.9, "centre_eV": -11.47, "lower_mark_eV": -12.5, "upper_mark_eV": -10.2}, "Y 4d": {"electrons_per_atom": 1.4, "centre_eV": -2.13, "lower_mark_eV": -2.8, "upper_mark_eV": -1.1}, "O 2p": {"electrons_per_atom": 5.1, "centre_eV": -1.54, "lower_mark_eV": -2.6, "upper_mark_eV": -0.5}}, "shares_within_0.3_eV_of_the_valence_band_top_percent": {"O 2p": 95, "Ba 5d": 2, "Y 4d": 1, "the rest": 2}, "shares_within_0.3_eV_of_the_conduction_band_bottom_percent": {"Ba 5d": 54, "Y 4d": 32, "O 2p": 6, "the rest": 8}, "shares_of_the_highest_filled_state_percent": {"O 2p": 98, "the rest": 2}, "shares_of_the_lowest_empty_state_percent": {"Ba 5d": 56, "Y 4d": 33, "O 2p": 4, "the rest": 7}}, "ground_state": {"method": "r²SCAN", "program": "our DFT code", "energy_above_hull_meV_per_atom": 103, "magnetic_order": "none"}, "notes_on_the_results": {"notes": ["The highest energy at which Ba 5p holds most of the states is −10.10 eV, and the next band begins 6.90 eV above that.", "The remaining notes are on the crystal's structure and ground state.", "Another structure of this formula, one built by analogy in space group Pbam, lies 52 meV per atom below the crystal."]}, "run_times": {"this_property": ["Our DFT code, r²SCAN single point with density of states, 2 runs (9 atoms, 108 k-points, 1,183-point k-mesh for the density of states): 7 to 9 s each on 16 vCPUs (AMD EPYC).", "Of these, the runs added for the analysis of the shells (methods run: r²SCAN) used 2.4 vCPU-minutes.", "Of these, the runs added for the analysis of the band edges (methods run: r²SCAN) used 1.9 vCPU-minutes.", "A calculation may also rest on runs that weren't added for it."]}}